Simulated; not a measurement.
{"series": "Adatoms on Ru(0001) with Ga in a quarter of its top layer", "what_changes": "the adatom", "about": "These values are gathered from the members' own records, and the series may have further members that aren't given here. A pair of members is compared in the methods that have both. The methods disagree on it if two put it in opposite orders, each by more than any stated margin, and it's otherwise too close to tell if one is within that margin. Signs are counted likewise. A percentage is null where the mean size is within the margin. Agreement between methods doesn't show that they're right.", "quantities": [{"quantity": "barrier for hopping, in the easiest direction, in eV", "methods_and_checks": ["Plane-wave PAW in the DFT code. Sites and paths were searched on a learned potential that was corrected to each member's first method, and were converged in every semilocal one, while any hybrid's values are single points. A barrier for hopping is the highest saddle on the lowest route that was found from the adatom's lowest site to a copy of it, less that site's energy. On flat faces, mostly of metals, r²SCAN+rVV10's barriers have a median error of 26% against 87 measurements, which misses our mark of 20%. No strained, capped, alloyed or partly covered metal was among them."], "members": [{"member": "Co", "note": "Its own record lists a doubt.", "PBEsol": 0.63, "r²SCAN+rVV10": 0.381, "RPBE": 0.542}, {"member": "Cu", "note": "Its own record lists a doubt.", "PBEsol": 0.334, "r²SCAN+rVV10": 0.323, "RPBE": 0.304}, {"member": "Mo", "note": "Its own record lists a doubt.", "PBEsol": 1.246, "r²SCAN+rVV10": 1.175, "RPBE": 1.165}, {"member": "Ru", "note": "Its own record lists a doubt.", "PBEsol": 0.803, "r²SCAN+rVV10": 0.537, "RPBE": 0.73}, {"member": "W", "note": "Its own record lists a doubt.", "PBEsol": 1.422, "r²SCAN+rVV10": 1.385, "RPBE": 1.332}], "agreement": {"margin": 0.02, "all methods": {"on_each_member's_sign": {"agree": 5, "disagree": 0}, "on_each_pair's_order": {"agree": 10, "disagree": 0}}, "r²SCAN+rVV10 against PBEsol": {"on_each_member's_sign": {"agree": 5, "disagree": 0}, "on_each_pair's_order": {"agree": 10, "disagree": 0}, "mean_difference": -0.127, "mean_absolute_difference_as_percent_of_the_mean_size": 14.3, "mean_absolute_difference_in_changes_between_members_as_percent_of_their_mean_size": 25.9}, "RPBE against PBEsol": {"on_each_member's_sign": {"agree": 5, "disagree": 0}, "on_each_pair's_order": {"agree": 10, "disagree": 0}, "mean_difference": -0.0724, "mean_absolute_difference_as_percent_of_the_mean_size": 8.2, "mean_absolute_difference_in_changes_between_members_as_percent_of_their_mean_size": 4.8}}}, {"quantity": "adsorption energy, in eV", "methods_and_checks": ["Plane-wave PAW in the DFT code. Sites and paths were searched on a learned potential that was corrected to each member's first method, and were converged in every semilocal one, while any hybrid's values are single points. An adsorption energy is from the clean slab and the free atom, and is negative where the atom binds. Against 26 measured adsorption energies of metal atoms, nearly all on metals, r²SCAN+rVV10's median error is 26% (0.53 eV; always guessing the measured median gives 15%), and it binds too strongly in 21. That misses our mark of 10%."], "members": [{"member": "Co", "note": "Its own record lists a doubt.", "PBEsol": -4.632, "r²SCAN+rVV10": -3.729, "RPBE": -3.381}, {"member": "Cu", "note": "Its own record lists a doubt.", "PBEsol": -3.449, "r²SCAN+rVV10": -3.434, "RPBE": -2.644}, {"member": "Mo", "note": "Its own record lists a doubt.", "PBEsol": -5.932, "r²SCAN+rVV10": -4.653, "RPBE": -4.631}, {"member": "Ru", "note": "Its own record lists a doubt.", "PBEsol": -6.105, "r²SCAN+rVV10": -4.893, "RPBE": -4.657}, {"member": "W", "note": "Its own record lists a doubt.", "PBEsol": -7.465, "r²SCAN+rVV10": -6.428, "RPBE": -6.126}], "agreement": {"margin": 0.02, "all methods": {"on_each_member's_sign": {"agree": 5, "disagree": 0}, "on_each_pair's_order": {"agree": 10, "disagree": 0}}, "r²SCAN+rVV10 against PBEsol": {"on_each_member's_sign": {"agree": 5, "disagree": 0}, "on_each_pair's_order": {"agree": 10, "disagree": 0}, "mean_difference": 0.889, "mean_absolute_difference_as_percent_of_the_mean_size": 16.1, "mean_absolute_difference_in_changes_between_members_as_percent_of_their_mean_size": 29.8}, "RPBE against PBEsol": {"on_each_member's_sign": {"agree": 5, "disagree": 0}, "on_each_pair's_order": {"agree": 10, "disagree": 0}, "mean_difference": 1.23, "mean_absolute_difference_as_percent_of_the_mean_size": 22.3, "mean_absolute_difference_in_changes_between_members_as_percent_of_their_mean_size": 14.5}}}]}